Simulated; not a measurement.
{"formula": "La3HfN4", "space_group": "Pmn2_1", "property": "plasma frequency and Fermi velocity", "method": {"name": "r²SCAN", "program": "The DFT code and BoltzTraP2 26.3.1", "known_error": "In our tests on 28 metals, its plasma frequencies missed the measured ones by 13% in the median and were mostly too high, most of all in the magnets Fe and FeSn, at 1.7 and 2.6 times the measured."}, "notes": ["BoltzTraP2 interpolated the bands from 315 irreducible k-points. The sums over the Fermi surface are at 300 K, without spin–orbit coupling. The plasma frequency is Drude's, unscreened. All electrons are taken to have one mean free path λ, which isn't calculated. Correlations that make electrons heavier are left out.", "These are the figures of the magnetic order that is given, and can change much with that order."], "caution": "Some of these results are doubtful; see the notes after them.", "values": {"plasma_frequency_eV": 1.37, "rms_fermi_velocity_1e5_m_per_s": 2.69, "resistivity_times_mean_free_path_1e-16_ohm_m2": 71.8, "lowest_plasma_frequency_eV": 0.94, "highest_plasma_frequency_eV": 1.64, "resistivity_times_mean_free_path_along_best_axis_1e-16_ohm_m2": 53.4, "resistivity_times_mean_free_path_along_worst_axis_1e-16_ohm_m2": 148, "spin_polarisation_of_current_percent": 19}, "structure": {"cell": {"a": 8.047, "b": 6.905, "c": 5.696}, "sites": [["La", "2a", 0, 0.1679, 0], ["La", "4b", 0.2481, 0.6665, 0.005], ["Hf", "2a", 0, 0.8356, 0.5245], ["N", "2a", 0, 0.1331, 0.4413], ["N", "2a", 0, 0.8452, 0.8832], ["N", "4b", 0.2165, 0.6894, 0.4408]], "relaxed_in": "r²SCAN", "starting_structure": "a calculated one from the Alexandria database"}, "ground_state": {"method": "r²SCAN", "program": "dft", "energy_above_hull_meV_per_atom": 77, "magnetic_order": "ferromagnetic", "kind_of_order_is_decided_in_this_method": false}, "notes_on_the_results": {"notes": ["The plasma frequency is 1.64 eV along c, 1.43 along b and 0.94 along a, with a root mean square of 1.37.", "The resistivity times λ is 53.4 × 10⁻¹⁶ Ω m² along c, 61.5 along b and 148 along a, with a harmonic mean of 71.8.", "The mean plasma frequency is 1.06 eV for the majority spin and 0.87 eV for the minority spin, which add in squares. In these sums the two spins have 0.12 and 0.07 states per eV and atom, with root-mean-square velocities of 2.61 and 2.83 × 10⁵ m/s. With one relaxation time, the current's spin polarisation is 19%, in favour of the majority spin.", "In this method it has few carriers, whose number rests on a slight overlap of the bands, so these figures are only rough.", "The remaining notes are on the crystal's structure and ground state.", "The magnetic order is undecided, since a rougher run with opposed spins, which are slight within the atomic spheres, ended near or below parallel spins and wasn't followed up. DFT often gives a metal weak moments that the real one lacks, so this one's may not be real."]}, "run_times": {"this_property": ["r²SCAN single point with band energies, 5 runs (16 atoms, 280 k-points, spin-polarised): from 78 s (bands at 128 k-points) to 3.6 min (bands at 320 k-points) on 16 vCPUs (Intel Xeon), summing to 11 min.", "BoltzTraP2, band interpolation and Boltzmann transport, 3 runs (16 atoms, 11 bands): from 2 s (54 irreducible k-points) to 4 s (315 irreducible k-points) on 4 vCPUs (Intel Xeon), summing to 8 s.", "Together these used 2.8 vCPU-hours."]}}